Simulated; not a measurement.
{"formula": "BaB2S4", "space_group": "Cc", "property": "surface energy and band edges", "of": {"face": "(1 3 1)", "terminations": ["Ba (out of BaS), with S at 0.15 Å beneath it as cut", "S (out of BaS), with BS at 0.12 Å beneath it as cut"]}, "method": {"name": "r²SCAN on a slab", "program": "dft"}, "notes": ["The cut shares one plane's atoms unevenly between the two sides, and a face that ends in a whole plane can have very different values.", "The slab's two sides differ, so its energy and stress are their means, and any pair of numbers is in the order of the terminations.", "The slab is bare and stoichiometric. A learned potential (PET-OMat) chose its cut.", "The remaining notes are on the crystal's structure and ground state.", "The gap in r²SCAN is typically 20 to 30% too narrow, by our tests."], "caution": "Some of these results are doubtful; see the notes after them.", "values": {"mean_surface_energy_J_per_m2": null, "ionisation_energy_eV": null, "electron_affinity_eV": null}, "structure": {"cell": {"a": 6.744, "b": 15.818, "c": 6.059, "beta": 110.32}, "sites": [["Ba", "4a", 0, 0.1539, 0], ["B", "4a", 0.0714, 0.481, 0.9009], ["B", "4a", 0.312, 0.1331, 0.5866], ["S", "4a", 0.1202, 0.2154, 0.5373], ["S", "4a", 0.2484, 0.4875, 0.7144], ["S", "4a", 0.3165, 0.0497, 0.7935], ["S", "4a", 0.4771, 0.1351, 0.4037]], "relaxed_in": "r²SCAN", "starting_structure": "a measured one from the Crystallography Open Database", "slab": {"atoms": 84, "thickness_A": 18.0, "surface_cell": {"a": 9.82, "b": 10.52, "gamma": 101.8}}}, "ground_state": {"method": "r²SCAN", "program": "dft", "energy_above_hull_meV_per_atom": 0, "magnetic_order": "none"}, "notes_on_the_results": {"notes": ["As cut, the slab has an electric field inside, from a polar cut or from charge that passes between its sides, and it wasn't relaxed. Another termination of this face needn't have one. Such a field tilts a slab's levels, and makes its energy depend on its thickness. So its figures are unreliable, and none is given as a value.", "The cut breaks 8.9 Ba–S (3.22 to 3.38 Å) and 2.0 B–S (1.93 to 1.95 Å) bonds per nm², besides 4.9 Ba–S (3.93 to 4.09 Å) contacts, for the two new faces together."], "on_the_method": {"known_error": "None applies, since it gives no value."}}, "run_times": {"this_property": ["The learned potential PET-OMat, first guess at the structure, which DFT may not use (14 atoms): 9 s on 4 vCPUs (AMD EPYC).", "The learned potential PET-OMat, screening and relaxations of candidate slabs, 4 runs (at most 128 atoms): from 96 s (1 face) to 4.3 min (14 faces) on 16 vCPUs, summing to 10 min.", "r²SCAN relaxation in a fixed cell, 2 runs (9 k-points, cell with vacuum, 5 steps): 20 s (28 atoms) and 44 s (42 atoms) on 16 vCPUs (AMD EPYC).", "r²SCAN single point, 6 runs: from 18 s (14 atoms, 42 k-points) to 53 s (28 atoms, 12 k-points, cell with vacuum) on 4 vCPUs (AMD EPYC), summing to 2.7 min.", "r²SCAN single point, 10 runs: from 24 s (42 atoms, 12 k-points, cell with vacuum) to 4.2 min (84 atoms, 36 k-points, cell with vacuum) on 16 vCPUs (AMD EPYC), summing to 17 min.", "r²SCAN single point with band energies (42 atoms, 12 k-points, bands at 20 k-points, cell with vacuum): 56 s on 16 vCPUs (AMD EPYC).", "r²SCAN single point with band energies, 2 runs (14 atoms, bands at 1 k-point): 12 s (20 k-points) and 14 s (24 k-points) on 4 vCPUs (AMD EPYC).", "HSE06 single point with band energies (14 atoms, 20 k-points, bands at 3 k-points): 25 s on 16 vCPUs (AMD EPYC).", "HSE06 single point (28 atoms, 4 k-points, cell with vacuum): 2.9 min on 16 vCPUs (AMD EPYC).", "Together these used 9.1 vCPU-hours.", "These runs were for 5 cuts of its faces together."]}}